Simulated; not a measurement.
{"formula": "Ca4ZnAl3", "space_group": "Pmm2", "property": "optical response and colour of a metal", "method": {"name": "r²SCAN", "program": "dft", "known_error": "In our tests on 21 metals, its reflectance near 633 nm missed the measured one by 4 percentage points in the median, but by 19 to 28 in copper, TiN and AuAl₂, and in an earlier test by 38 in VN."}, "notes": ["The spectrum is that of independent particles, without local fields or spin–orbit coupling. The free electrons' damping isn't calculated, but taken as 0.1 eV. The transitions between bands are smeared by 0.1 eV, and their lifetimes, which would smooth peaks and dips, are left out.", "A reflectance is a flat surface's at normal incidence, and the colour is that of its mirror reflection in daylight. They and ε are means over polarisations. The film is free-standing and has that mean ε, and the sunlight is AM1.5G. The sphere is far smaller than the wavelength, and a value for a range is a mean over photon energy.", "The lowest plasmon is taken as the first energy at which ε₁ rises through zero with an ε₂ under 2, or under 5 if that zero is sharp. The strongest peak of energy loss can lie far higher. Over 8 eV ε₁ often grazes zero, so the plasmon can be many eV wide, and another zero could have counted. Its energy hasn't been tested against measurement."], "structure": {"cell": {"a": 4.03, "b": 4.555, "c": 11.797}, "sites": [["Ca", "1a", 0, 0, 0], ["Ca", "1b", 0, 0.5, 0.3055], ["Ca", "1c", 0.5, 0, 0.5077], ["Ca", "1d", 0.5, 0.5, 0.8009], ["Zn", "1a", 0, 0, 0.711], ["Al", "1b", 0, 0.5, 0.5943], ["Al", "1c", 0.5, 0, 0.2168], ["Al", "1d", 0.5, 0.5, 0.0888]], "relaxed_in": "r²SCAN", "starting_structure": "a calculated one from the Alexandria database"}, "values": {"unscreened_plasma_energy_of_free_electrons_eV": 3.69, "least_unscreened_plasma_energy_over_polarisations_eV": 1.65, "polarisation_of_plasmon_and_onset": "along a", "lowest_plasmon_eV": 11.52, "interband_onset_eV": null, "reflectance_percent": {"450 nm": 60, "550 nm": 57, "633 nm": 64, "650 nm": 65}, "permittivity_at_633_nm": {"ε1": -8.4, "ε2": 12}, "interband_ε2": {"0.5 eV": 34, "0.75 eV": 30, "1 eV": 30, "1.25 eV": 29, "1.5 eV": 23, "2 eV": 12, "3 eV": 5.5, "5 eV": 5.0}, "plasmonic_quality_−ε1/ε2_at_633_nm": 0.68, "colour_CIELAB": {"L*": 81, "a*": 3, "b*": 1, "C*": 3}, "sunlight_absorbed_by_an_opaque_piece_percent": 36, "daylight_through_a_10_nm_film_percent": 36, "width_of_hyperbolic_range_eV": 0.0, "absorption_of_a_small_sphere_in_water_um2_per_um3": {"400 to 700 nm": 32, "700 to 1350 nm": 4.9}, "mean_interband_ε2_from_800_to_2500_nm": 28}, "ground_state": {"method": "r²SCAN", "program": "dft", "energy_above_hull_meV_per_atom": 36, "magnetic_order": "none"}, "notes_on_the_results": {"notes": ["The free electrons' plasma energy is 3.69 eV (5.5 along a, 2.8 along b and 1.6 along c). The plasmon is given for light polarised along a, where the crystal conducts best. That polarisation's ε₁ first rises through zero at 4.29 eV, but with an ε₂ of 3.6 that is too damped to count as a plasmon. With such a loss a zero counts only if its width is under a fifth of its energy, and this one's width is more than that energy. The lowest zero that is sharp, or has little loss, is the plasmon at 11.52 eV.", "Up to 8 eV, the mean ε₂ of the transitions between bands has a local peak of 5.4 at 4.5 eV. For light polarised along a, the ε₂ of the transitions between bands is already over 1 at 0.3 eV, the lowest energy that is looked at, so no onset is given. A clear window, in which it stays under 1 just above the plasmon, is looked for only where the plasmon lies under 5 eV.", "At 633 nm, depending on the polarisation, it reflects 66% along a, 62% along b and 64% along c, a contrast of 3 points by the unrounded values.", "The absorption of a small sphere of it in water has no strong, clear peak between 0.5 and 5 eV, but rises to 86 μm² per μm³ by 5 eV. The sphere's plasmon needs ε₁ near −3.5 and a small ε₂.", "From 0.44 eV to 1.51 eV, ε₁ is negative for one polarisation and positive for another, and that is the widest of several such stretches. But to count as hyperbolic it has to be larger in size than ε₂ in both, and no such range is 0.05 eV wide. Within that stretch it comes nearest at 0.68 eV, where ε is −79 + 32i along a, 20 + 34i along b and 23 + 30i along c."]}, "run_times": {"this_property": ["r²SCAN single point with independent-particle optics (8 atoms, 270 k-points, 135-point k-mesh for the optics, 113 bands, k·p interpolation between the k-points): 69 s on 4 vCPUs (AMD EPYC)."]}}